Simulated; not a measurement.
{"formula": "Ag8Ga2Sn", "space_group": "Imm2", "property": "Mössbauer parameters", "of": {"nucleus": "119Sn"}, "method": {"name": "r²SCAN", "program": "dft", "known_error": "In our tests its isomer shifts missed 27 measured ones by 0.12 mm/s on average, and its splittings were typically a quarter off, and too large for tin(II)."}, "notes": ["The parameters are for atoms at rest. Velocities are for the γ ray of 23.87 keV. The splitting has the sign of eQVzz, for the excited level's tabulated quadrupole moment Q of −132 mb (Stone, IAEA, INDC(NDS)-0833, 2021).", "The isomer shift is against CaSnO₃ or SnO₂, from the density at the nucleus by a straight line that is fitted to the measured shifts of 27 sites. How well it ranks similar crystals hasn't been tested.", "Spin–orbit coupling is left out, which can move the gradients at and beside Sn. In our tests it moved some heavy elements' by next to nothing, and Bi's in Bi₂Se₃ by over half.", "The remaining notes are on the crystal's structure and ground state.", "r²SCAN puts grey tin, the reference for Sn, about 0.1 eV per atom too far below white tin, the metal (against the real difference in Mehl et al., arXiv:2010.07168). So a metal's formation energy can be about 0.1 eV too high for each Sn atom, as our fit to measured intermetallics also finds, with a wide scatter. That changes its energy above the hull only where elemental Sn is a competing phase."], "values": {"sites": {"Sn": {"isomer_shift_mm_per_s": 2.0, "quadrupole_splitting_mm_per_s": -0.25, "Vzz_1e21_V_per_m2": 2.82, "asymmetry": 0.58, "Vzz_axis": "along c (towards a neighbouring Ag)"}}}, "structure": {"cell": {"a": 4.475, "b": 13.255, "c": 6.697}, "sites": [["Ag", "2a", 0, 0, 0], ["Ag", "2b", 0, 0.5, 0.2287], ["Ag", "4d", 0, 0.1661, 0.7181], ["Ag", "4d", 0, 0.1945, 0.1837], ["Ag", "4d", 0, 0.3609, 0.9127], ["Ga", "4d", 0, 0.3456, 0.4776], ["Sn", "2a", 0, 0, 0.4267]], "relaxed_in": "r²SCAN", "starting_structure": "a calculated one from the Alexandria database"}, "ground_state": {"method": "r²SCAN", "program": "dft", "energy_above_hull_meV_per_atom": 50, "magnetic_order": "none"}, "notes_on_the_results": {"notes": ["At Sn, a coarser mesh of k-points changes the quadrupole splitting by 0.03 mm/s.", "By Löwdin's projections, Sn's valence shell holds 1.65 s and 3.27 p electrons, of which the p orbital along the axis of Vzz holds 1.07 electrons, and the two across it 1.10 each on average. These counts move charge from anions to cations, so they compare only between sites with like neighbours, and to about 0.03 electron. In our tests an imbalance of under 0.2 electron followed the gradient poorly. In a few test crystals an s electron was worth about +3.6 mm/s of shift, and a p electron −0.4.", "The remaining notes are on the crystal's structure and ground state.", "The crystal's relaxation began in space group C2 with 11 atoms in the primitive cell, and ended within 0.03 Å of the higher symmetry of space group Imm2."]}, "run_times": {"this_property": ["r²SCAN single point with electric field gradients (11 atoms, 960 k-points): 27 s on 16 vCPUs (AMD EPYC).", "r²SCAN single point with electric field gradients (11 atoms, 480 k-points): 80 s on 4 vCPUs (Intel Xeon).", "r²SCAN single point (11 atoms, 432 k-points): 82 s on 4 vCPUs (Intel Xeon).", "Together these used 18 vCPU-minutes."]}}